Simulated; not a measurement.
{"formula": "K3LiP2O7", "space_group": "C222_1", "property": "effective masses", "method": {"name": "r²SCAN without spin–orbit coupling or phonons, as the bare bands' conductivity masses, averaged over each edge's carriers at 300 K", "program": "The DFT code and BoltzTraP2 26.3.1", "known_error": "We have no test on bands as narrow as its holes', whose masses depend strongly on the functional, and whose real carriers often hop as small polarons, while in our tests the electrons' masses of 12 semiconductors were 8% off HSE06's."}, "notes": ["A carrier's mass is the harmonic mean over directions.", "The distance to the next band is the least at one k-point, among the states within 0.1 eV of the edge.", "Coordinates of k are in the reciprocal axes of the conventional cell.", "The remaining notes are on the crystal's structure and ground state.", "The gap in r²SCAN is typically 20 to 30% too narrow, by our tests."], "structure": {"cell": {"a": 6.051, "b": 9.304, "c": 13.319}, "sites": [["K", "4a", 0.1345, 0, 0], ["K", "8c", 0.1201, 0.3437, 0.1234], ["Li", "4b", 0, 0.9892, 0.25], ["P", "8c", 0.134, 0.3078, 0.8447], ["O", "4b", 0, 0.6223, 0.25], ["O", "8c", 0.0192, 0.3235, 0.5659], ["O", "8c", 0.1577, 0.1001, 0.3523], ["O", "8c", 0.1865, 0.1521, 0.8187]], "relaxed_in": "r²SCAN", "starting_structure": "a calculated one from the Materials Project"}, "values": {"electron_mass_mₑ": 0.52, "electron_masses_by_direction_mₑ": {"along c": 0.5, "along a": 0.52, "along b": 0.54}, "electron_density_of_states_mass_mₑ": 0.52, "effective_density_of_conduction_states_at_300_K_per_cm3": 9.4e+18, "conduction_bottom_at": "Γ", "distance_to_the_next_conduction_band_eV": 0.78, "hole_mass_mₑ": 13, "hole_masses_by_direction_mₑ": {"along c": 6.8, "along b": 25, "along a": 28}, "hole_density_of_states_mass_mₑ": 13, "effective_density_of_valence_states_at_300_K_per_cm3": 1.2e+21, "valence_top_at": "near k = (0.33, 0, 0)", "distance_to_the_next_valence_band_eV": 0.0}, "ground_state": {"method": "r²SCAN", "program": "dft", "energy_above_hull_meV_per_atom": 0, "magnetic_order": "none"}, "run_times": {"this_property": ["r²SCAN single point with band energies, 6 runs (26 atoms, 24 k-points): from 14 s (bands at 40 k-points) to 82 s (bands at 320 k-points) on 16 vCPUs (AMD EPYC), summing to 3.8 min.", "r²SCAN single point with band energies (26 atoms, 24 k-points, bands at 1 k-point): 17 s on 4 vCPUs (AMD EPYC).", "BoltzTraP2, band interpolation and Boltzmann transport (26 atoms, 8 bands, 353 irreducible k-points): 17 s on 4 vCPUs (AMD EPYC).", "Together these used 62 vCPU-minutes."]}}